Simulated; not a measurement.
{"formula": "CaLaIr2Ga", "space_group": "Imm2", "property": "optical response and colour of a metal", "method": {"name": "r²SCAN", "program": "dft", "known_error": "In our tests on 21 metals, its reflectance near 633 nm missed the measured one by 4 percentage points in the median, but by 19 to 28 in copper, TiN and AuAl₂, and in an earlier test by 38 in VN."}, "notes": ["The spectrum is that of independent particles, without local fields or spin–orbit coupling. The free electrons' damping isn't calculated, but taken as 0.1 eV. The transitions between bands are smeared by 0.1 eV, and their lifetimes, which would smooth peaks and dips, are left out.", "A reflectance is a flat surface's at normal incidence, and the colour is that of its mirror reflection in daylight. They and ε are means over polarisations. The film is free-standing and has that mean ε, and the sunlight is AM1.5G. The sphere is far smaller than the wavelength, and a value for a range is a mean over photon energy. The dip is the lowest clear local minimum from 390 to 750 nm, and its place is only rough.", "r²SCAN misplaces the f levels of La, so the transitions from or to them are unreliable.", "The lowest plasmon is taken as the first energy at which ε₁ rises through zero with an ε₂ under 2, or under 5 if that zero is sharp. The strongest peak of energy loss can lie far higher. Over 8 eV ε₁ often grazes zero, so the plasmon can be many eV wide, and another zero could have counted. Its energy hasn't been tested against measurement."], "values": {"unscreened_plasma_energy_of_free_electrons_eV": 3.67, "least_unscreened_plasma_energy_over_polarisations_eV": 2.47, "polarisation_of_plasmon_and_onset": "along a", "lowest_plasmon_eV": 12.27, "interband_onset_eV": null, "reflectance_percent": {"450 nm": 42, "550 nm": 45, "633 nm": 50, "650 nm": 51}, "permittivity_at_633_nm": {"ε1": 0.35, "ε2": 15}, "dip_in_reflectance": {"wavelength_nm": 450, "reflectance_percent": 42}, "interband_ε2": {"0.5 eV": 26, "0.75 eV": 37, "1 eV": 30, "1.25 eV": 27, "1.5 eV": 24, "2 eV": 14, "3 eV": 14, "5 eV": 6.8}, "colour_CIELAB": {"L*": 73, "a*": 3, "b*": 4, "C*": 5}, "sunlight_absorbed_by_an_opaque_piece_percent": 47, "daylight_through_a_10_nm_film_percent": 33, "width_of_hyperbolic_range_eV": 0.0, "absorption_of_a_small_sphere_in_water_um2_per_um3": {"400 to 700 nm": 15, "700 to 1350 nm": 5.3}, "mean_interband_ε2_from_800_to_2500_nm": 30}, "structure": {"cell": {"a": 4.092, "b": 5.834, "c": 8.916}, "sites": [["Ca", "2a", 0, 0, 0], ["La", "2a", 0, 0, 0.3966], ["Ir", "4d", 0, 0.2611, 0.7023], ["Ga", "2b", 0, 0.5, 0.2025]], "relaxed_in": "r²SCAN", "starting_structure": "a guess, made by putting other elements into another crystal's structure, and relaxing or resizing it with learned potentials"}, "ground_state": {"method": "r²SCAN", "program": "dft", "energy_above_hull_meV_per_atom": 0, "magnetic_order": "none"}, "notes_on_the_results": {"notes": ["The free electrons' plasma energy is 3.67 eV (5.2 along a, 2.8 along b and 2.5 along c). The plasmon is given for light polarised along a, where the crystal conducts best. That polarisation's ε₁ first rises through zero at 2.76 eV, but with an ε₂ of 12 that is too damped to count as a plasmon. The lowest zero that is sharp, or has little loss, is the plasmon at 12.27 eV. By axis, the lowest plasmons are: none under 8 eV (a zero at 2.76 eV is too damped) along a, none under 8 eV (a zero at 0.46 eV is too damped) along b and 7.86 eV (a zero at 0.40 eV is too damped) along c.", "Up to 8 eV, the mean ε₂ of the transitions between bands has local peaks of 37 at 0.8 eV and 17 at 3.2 eV. For light polarised along a, the ε₂ of the transitions between bands is already over 1 at 0.3 eV, the lowest energy that is looked at, so no onset is given. A clear window, in which it stays under 1 just above the plasmon, is looked for only where the plasmon lies under 5 eV.", "At 633 nm, by axis, ε is −7.8 + 15i along a, 2.1 + 18i along b and 6.8 + 12i along c. Depending on the polarisation, it reflects 62% along a, 50% along b and 39% along c, a contrast of 23 points.", "The absorption of a small sphere of it in water has no strong, clear peak between 0.5 and 5 eV, but rises to 77 μm² per μm³ by 5 eV. The sphere's plasmon needs ε₁ near −3.5 and a small ε₂.", "From 0.41 eV to 2.76 eV, ε₁ is negative for one polarisation and positive for another, and that is the widest of several such stretches. But to count as hyperbolic it has to be larger in size than ε₂ in both, and no such range is 0.05 eV wide. Within that stretch it comes nearest at 0.53 eV, where ε is −49 + 66i along a, 12 + 21i along b and 17 + 23i along c."]}, "run_times": {"this_property": ["r²SCAN single point with independent-particle optics (5 atoms, 576 k-points, 58 empty bands, k·p interpolation between the k-points): 16 min on 4 vCPUs (AMD EPYC)."]}}